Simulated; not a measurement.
{"formula": "Hf3Ir2Zn", "space_group": "P4/mmm", "property": "electric field gradients and quadrupole couplings", "method": {"name": "r²SCAN", "program": "dft", "known_error": "These runs use's own PAW data, which differ from the ground state's."}, "notes": ["The gradients are for atoms at rest. Vzz is the tensor's principal value of largest size. A coupling is the size of eQVzz/h, for the isotope's tabulated quadrupole moment Q (Stone, IAEA, INDC(NDS)-0833, 2021). A site's number counts its element's sites in the structure's order.", "Spin–orbit coupling is left out, which can move the gradients at and beside Hf and Ir. In our tests it moved some heavy elements' by next to nothing, and Bi's in Bi₂Se₃ by over half."], "caution": "Some of these results are doubtful; see the notes after them.", "structure": {"cell": {"a": 3.339, "c": 9.418}, "sites": [["Hf", "1a", 0, 0, 0], ["Hf", "2g", 0, 0, 0.3287], ["Ir", "2h", 0.5, 0.5, 0.1672], ["Zn", "1d", 0.5, 0.5, 0.5]], "relaxed_in": "r²SCAN", "starting_structure": "a calculated one from the Alexandria database"}, "values": {"sites": {"Hf1": {"Vzz_1e21_V_per_m2": 1.54, "asymmetry": 0.0, "isotope": "177Hf", "quadrupole_coupling_size_MHz": 126, "highest_NQR_line_MHz": 26.9}, "Hf2": {"Vzz_1e21_V_per_m2": null}, "Ir": {"Vzz_1e21_V_per_m2": -9.59, "asymmetry": 0.0, "Vzz_axis": "along c (towards a neighbouring Zn)", "isotope": "191Ir", "quadrupole_coupling_size_MHz": 189, "highest_NQR_line_MHz": 94.6}, "Zn": {"Vzz_1e21_V_per_m2": 2.49, "asymmetry": 0.0, "isotope": "67Zn", "quadrupole_coupling_size_MHz": 7.33, "highest_NQR_line_MHz": 2.2}}}, "ground_state": {"method": "r²SCAN", "program": "dft", "energy_above_hull_meV_per_atom": 84, "magnetic_order": "none"}, "notes_on_the_results": {"notes": ["In 10²¹ V/m², Vzz comes out as −0.1 (asymmetry 0.00) at Hf2. That isn't given as a value, since it changes much with the k-points.", "By Löwdin's projections in the DFT code, Ir's d orbitals hold 8.01 electrons, and dxy + dx²−y² − (dxz + dyz)/2 − dz² is +0.04, with z along the axis of Vzz. These counts move charge from anions to cations, so they compare only between sites with like neighbours, and to about 0.03 electron. A positive imbalance makes Vzz more positive, but uneven p orbitals, which aren't counted, often outweigh it.", "The gradient at Ir is less sure than the known error says.", "At Hf1 and Zn, a coarser mesh of k-points may change the gradient by up to a quarter, or by 0.04 × 10²¹ V/m² where it is small."]}, "run_times": {"this_property": ["r²SCAN single point with electric field gradients (6 atoms, 3,468 k-points): 46 s on 4 vCPUs (Intel Xeon).", "r²SCAN single point with electric field gradients on a coarser k-mesh as a check (6 atoms, 1,800 k-points): 50 s on 4 vCPUs (Intel Xeon).", "r²SCAN single point (6 atoms, 864 k-points): 31 s on 4 vCPUs (Intel Xeon).", "Together these used 8.5 vCPU-minutes."]}}